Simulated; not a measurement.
{"formula": "(NH4)2C6O8N6", "space_group": "C2/m", "property": "effective masses", "method": {"name": "r²SCAN+rVV10 without spin–orbit coupling or phonons, as the bare bands' conductivity masses, averaged over each edge's carriers at 300 K", "program": "The DFT code and BoltzTraP2 26.3.1", "known_error": "We have no test on crystals of molecules, whose masses depend strongly on the functional, and whose real carriers often hop as small polarons."}, "notes": ["A carrier's mass is the harmonic mean over directions.", "The distance to the next band is the least at one k-point, among the states within 0.1 eV of the edge.", "Coordinates of k are in the reciprocal axes of the conventional cell."], "caution": "The crystal's structure or ground state is in some doubt; see the notes after the results.", "values": {"electron_mass_mₑ": 1.8, "electron_masses_by_direction_mₑ": {"along b": 0.9, "at 22° from [101]": 2.2, "at 22° from c": 8.7}, "electron_density_of_states_mass_mₑ": 2.3, "effective_density_of_conduction_states_at_300_K_per_cm3": 8.9e+19, "conduction_bottom_at": "zone-boundary point k = (1, 0, 0)", "distance_to_the_next_conduction_band_eV": 0.61, "hole_mass_mₑ": 1.4, "hole_masses_by_direction_mₑ": {"at 16° from [10−1]": 0.99, "along b": 1.4, "at 31° from [101]": 2.5}, "hole_density_of_states_mass_mₑ": 1.4, "effective_density_of_valence_states_at_300_K_per_cm3": 4.2e+19, "valence_top_at": "zone-boundary point k = (1, 0, −0.5)", "distance_to_the_next_valence_band_eV": 1.13}, "structure": {"cell": {"a": 12.098, "b": 9.772, "c": 5.105, "beta": 114.48}, "sites": [["C", "4g", 0, 0.0731, 0], ["C", "8j", 0.0795, 0.1098, 0.8693], ["H", "4i", 0.2449, 0, 0.6521], ["H", "4i", 0.3958, 0, 0.7839], ["H", "8j", 0.1814, 0.413, 0.5162], ["O", "8j", 0.0586, 0.3424, 0.8246], ["O", "8j", 0.1845, 0.2421, 0.683], ["N", "4i", 0.1261, 0, 0.7958], ["N", "4i", 0.3189, 0, 0.598], ["N", "8j", 0.109, 0.2389, 0.7909]], "relaxed_in": "r²SCAN+rVV10", "starting_structure": "a measured one from the Crystallography Open Database"}, "ground_state": {"method": "r²SCAN+rVV10", "program": "dft", "energy_above_hull_meV_per_atom": 527, "magnetic_order": "none"}, "notes_on_the_results": {"notes": ["The remaining notes are on the crystal's structure and ground state.", "Its volume ends 5% smaller than in the measured structure from which it began. The calculation leaves out thermal and zero-point expansion.", "In our tests on crystals of molecules, so narrow a gap in r²SCAN+rVV10 was typically 25 to 40% narrower than HSE06's, which may itself be too narrow."]}, "run_times": {"this_property": ["r²SCAN+rVV10 single point with band energies, 5 runs (30 atoms, 36 k-points): from 7 s (bands at 72 k-points) to 23 s (bands at 291 k-points) on 16 vCPUs (AMD EPYC), summing to 78 s.", "BoltzTraP2, band interpolation and Boltzmann transport (30 atoms, 3 bands, 578 irreducible k-points): 6 s on 4 vCPUs (AMD EPYC).", "Together these used 21 vCPU-minutes."]}}